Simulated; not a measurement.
{"formula": "CaO3", "space_group": "Aea2", "property": "lattice thermal conductivity", "of": {"temperature_K": 300}, "method": {"name": "the phonons' Boltzmann equation with three-phonon, four-phonon and isotope scattering, and wave-like tunnelling between branches, on forces from r²SCAN", "program": "The DFT code, and phono3py 4.13, with our own scripts for the force constants, the four-phonon rates and the isotopes' scattering", "known_error": "In our test of r²SCAN near 300 K on 44 crystals that are bonded in three dimensions, it lay typically 13% above single crystals' measured values and 50% above polycrystals', and one in ten was off by a factor of 2. Our first tests had four-phonon rates from the quartic constants alone. With this record's method, on r²SCAN's or r²SCAN+rVV10's forces from the DFT code, 68 crystals' conductivities near 300 K lay a median of 12% above their measured values, and missed them by a factor of 1.3 on average. Most of those have no molecular ion."}, "notes": ["The conductivity is a mean over directions, for the perfect lattice as it is at 0 K, whether or not that survives to this temperature.", "The force constants were fitted to the forces in 178 randomly displaced supercells, with Born charges found by perturbation theory with r²SCAN.", "The strongest bonds set the cubic forces' share, which says little of a loosely held atom.", "The carriers' medians are weighted by the heat that each mode carries, and that of the free path needn't be the product of the other two. These medians follow whichever modes still carry the heat, so more scattering can raise them.", "Branches are counted from the lowest at each wavevector.", "The phonons' mesh has 1,458 wavevectors, and a listed mode's share of the heat is that of all its equivalent wavevectors together. The modes nearest Γ also stand for the longer waves that the mesh misses, so their shares, and those of the lowest frequencies, depend on the mesh. The four-phonon rates are sampled at random, so the lifetime and share of a mode that is scattered mostly that way can be far off.", "Tunnelling between branches is in the conductivity, and is left out of the shares of the heat and of the medians.", "The grains' walls are taken to scatter every phonon. The values by axis within one grain have the bulk crystal's tunnelling.", "An element's sites are numbered in the order in which the structure lists them.", "Wavevectors q are in the reciprocal axes of the conventional cell.", "The remaining notes are on the crystal's structure and ground state.", "The gap in r²SCAN is typically 20 to 30% too narrow, by our tests."], "values": {"conductivity_W_per_m_K": 3.8, "conductivity_by_axis_W_per_m_K": {"a": 3.9, "b": 4.2, "c": 3.4}, "isotopically_pure_conductivity_W_per_m_K": 3.9, "conductivity_in_100_nm_grains_W_per_m_K": 3.2, "conductivity_by_axis_within_one_100_nm_grain_W_per_m_K": {"a": 3.3, "b": 3.5, "c": 2.8}, "frequency_below_which_heat_is_carried_in_100_nm_grains_cm-1": {"50%": 95, "90%": 242}, "percent_of_heat_by_the_lowest_three_branches_in_100_nm_grains": 62, "lattice_thermal_diffusivity_mm2_per_s": 1.5, "isochoric_heat_capacity_MJ_per_m3_K": 2.63, "heat_carriers": {"median_free_path_nm": null, "median_speed_km_per_s": 3.1, "median_lifetime_ps": null, "percent_of_heat_capacity_that_carries_half_the_heat": null}, "frequency_below_which_heat_is_carried_cm-1": {"50%": 84, "90%": 232}, "percent_of_heat_by_frequency_cm-1": {"0 to 50": 24, "50 to 100": 37, "100 to 150": 13, "150 to 200": 10, "200 to 250": 9, "250 to 300": 2, "over 300": 5}, "percent_of_heat_by_branch": {"1": 25, "2": 24, "3": 19, "4": 4, "5": 3, "6": 6, "7 to 24": 19}, "modes_that_carry_the_most_heat": [{"branch": 3, "at": "q = (1/9, 1/9, 1/9)", "equivalent_wavevectors": 8, "frequency_cm-1": 73, "speed_km_per_s": 6.3, "lifetime_ps": null, "percent_of_heat": null}, {"branch": 3, "at": "q = (0, 1/9, 1/9)", "equivalent_wavevectors": 4, "frequency_cm-1": 56, "speed_km_per_s": 6.0, "lifetime_ps": null, "percent_of_heat": null}, {"branch": 3, "at": "q = (1/9, 0, 1/9)", "equivalent_wavevectors": 4, "frequency_cm-1": 57, "speed_km_per_s": 5.9, "lifetime_ps": null, "percent_of_heat": null}, {"branch": 1, "at": "q = (0, 1/9, 0)", "equivalent_wavevectors": 2, "frequency_cm-1": 20, "speed_km_per_s": 3.2, "lifetime_ps": null, "percent_of_heat": null}, {"branch": 2, "at": "q = (0, 0, 1/9)", "equivalent_wavevectors": 2, "frequency_cm-1": 23, "speed_km_per_s": 3.4, "lifetime_ps": null, "percent_of_heat": null}, {"branch": 1, "at": "q = (0, 0, 1/9)", "equivalent_wavevectors": 2, "frequency_cm-1": 19, "speed_km_per_s": 2.9, "lifetime_ps": null, "percent_of_heat": null}, {"branch": 3, "at": "q = (1/9, 0, 0)", "equivalent_wavevectors": 2, "frequency_cm-1": 37, "speed_km_per_s": 5.5, "lifetime_ps": null, "percent_of_heat": null}, {"branch": 2, "at": "q = (1/9, 1/9, 0)", "equivalent_wavevectors": 4, "frequency_cm-1": 31, "speed_km_per_s": 3.5, "lifetime_ps": null, "percent_of_heat": null}], "heat_capacity_weighted_anharmonic_linewidth_percent_of_frequency": 3.2, "that_linewidth_without_four_phonon_scattering_percent": 2.0, "cubic_forces_at_classical_thermal_displacements_percent_of_harmonic": 20, "four_phonon_percent_of_heat_carrying_phonons_scattering": 26, "tunnelling_percent_of_conductivity": 9}, "structure": {"cell": {"a": 5.656, "b": 6.08, "c": 5.607}, "sites": [["Ca", "4a", 0, 0, 0], ["O", "4a", 0, 0, 0.468], ["O", "8b", 0.1319, 0.1465, 0.6217]], "relaxed_in": "r²SCAN", "starting_structure": "a calculated one from the Open Quantum Materials Database"}, "ground_state": {"method": "r²SCAN", "program": "dft", "energy_above_hull_meV_per_atom": 89, "magnetic_order": "none"}, "notes_on_the_results": {"notes": ["The isotopes' scattering is by Tamura's formula, with each atom's density of modes from our own sum over 41,666 wavevectors, in place of phono3py's widths.", "The four-phonon rates are our own sum of the golden rule. Beside the quartic constants, their amplitude has the cubic ones in second order, which cancel much of the quartic term where stiff bonds swing. Here four-phonon scattering still gives much of the mean linewidth. Small errors in the fitted constants can spoil that cancellation, so the linewidth may be too high, and the conductivity too low.", "Resonances, which the three-phonon rates already count, are subtracted from the four-phonon ones, and a rate that then falls below zero is set to zero.", "In a piezoelectric crystal single modes' lifetimes are sensitive to the dynamical quadrupoles, which are left out. So the listed modes have no lifetimes or shares of the heat, and only the speed is given for the carriers.", "The conductivity would be 43% higher without four-phonon scattering, and 1% lower in the relaxation-time approximation.", "Our own correction for the longest sound waves, which phono3py's mesh samples poorly, gives 9% of the conductivity.", "Tunnelling isn't calculated again for the mean values without four-phonon scattering, with one isotope of each element and in grains, but is held at 0.33 W/(m K).", "By the fitted force constants, the lowest optical mode at Γ is 93 cm⁻¹, with 57% of its kinetic energy on O (34% on O2 and 23% on O1) and 43% on Ca; and the lowest mode of the waves that double the cell, at q = (1/2, 1/2, 1/2), is 79 cm⁻¹, with 62% of its kinetic energy on Ca and 38% on O (31% on O2).", "A separate calculation of its harmonic spectrum, by frozen waves, found no imaginary mode at its own wavevectors."]}, "run_times": {"this_property": ["Drawing of randomly displaced supercells: 2 s on 4 vCPUs (Intel Xeon).", "r²SCAN single point, 178 runs: from 5 s (24 atoms, 2×2×2 k-mesh) to 21 s (40 atoms, 12 k-points) on 4 vCPUs (AMD EPYC), summing to 34 min.", "r²SCAN single point, 4 runs (40 atoms): from 8 s (15 k-points) to 10 s (18 k-points) on 16 vCPUs (AMD EPYC), summing to 36 s.", "r²SCAN DFPT permittivity and Born charges with their ground state (8 atoms, 96 k-points, further k-points of its own for the field's response): 16 s on 4 vCPUs (AMD EPYC).", "phono3py and our own script, phonon Boltzmann transport with three-phonon scattering and randomly sampled four-phonon processes, after a fit of force constants to given forces (8 atoms, 1,458 three-phonon q-points): 17 min on 16 vCPUs (AMD EPYC).", "Together these used 7.0 vCPU-hours."]}}